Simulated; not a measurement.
{"formula": "AgNO3", "space_group": "R3c", "property": "point defect", "of": {"defect": "C on O's site"}, "method": {"name": "HSE06 supercell at one k-point, with the atoms held where r²SCAN left them after a search in PBEsol, and corrected for its size", "program": "VASP 6.6.1, with our DFT code for the band gap and the permittivities, and pydefect 0.10.1 for the correction"}, "notes": ["Charges from +2 to −2 were calculated, in a supercell of 60 atoms whose images lie 9.6 Å apart. There, at one mean-value k-point, away from Γ, VASP relaxed 14 defect structures with PBEsol, and then, with r²SCAN, the best at each charge that the defect held. A relaxation stops, often at its first step in the second functional, once it is predicted to gain under 4 meV more in the first or 8 meV in the second, and that gain is counted. One that runs out of steps may have up to 50 meV left. The size correction (after Kumagai and Oba) uses a static permittivity of 7.4 to 7.5 by axis.", "Only the nearest neighbours are listed, so longer bonds may be left out.", "The remaining notes are on the crystal's structure and ground state.", "r²SCAN puts Cu's and Ag's filled d levels too high, so such a compound's gap is typically 0.8 to 1.5 eV too narrow, and can close."], "caution": "Some of these results are doubtful; see the notes after them.", "structure": {"cell": {"a": 5.155, "c": 16.388}, "sites": [["Ag", "6a", 0, 0, 0], ["N", "6a", 0, 0, 0.2246], ["O", "18b", 0.1263, 0.3981, 0.3907]], "relaxed_in": "r²SCAN", "starting_structure": "a calculated one from the Materials Project"}, "values": {"host_band_gap_eV": 3.58, "stable_charges": [1, 0, -1], "transition_levels": [{"charges": "+1/0", "above_valence_band_eV": null, "below_conduction_band_eV": null}, {"charges": "0/-1", "above_valence_band_eV": 2.23, "below_conduction_band_eV": 1.35}]}, "ground_state": {"method": "r²SCAN", "program": "our DFT code", "energy_above_hull_meV_per_atom": 0, "magnetic_order": "none"}, "notes_on_the_results": {"notes": ["VASP then ran HSE06 on four of the defect's structures and on the perfect cell, with the atoms held. Those are the states that were stable in r²SCAN or might become so, and the hybrid hasn't tested any other charge. The valence-band top is the perfect cell's highest level, moved by r²SCAN's step from its k-point to the true top, and the gap of 3.6 eV is HSE06's by our DFT code.", "A carrier that is widely spread in r²SCAN isn't shown to be localised in the hybrid. In so small a cell its exchange with itself and the size correction then make its level too deep, so that isn't settled.", "As the Fermi level rises through the gap, the defect's charge goes from +1 to 0, then −1. (+1/0) isn't settled, and came out 0.55 eV above the valence-band top and 3.03 eV below the conduction-band bottom. (0/−1) lies 2.23 eV above the valence-band top and 1.35 eV below the conduction-band bottom.", "Counting from the valence-band top, the study from r²SCAN's energies, in the same gap, has (+1/0) at 0.18 eV; (0/−1) at 2.35 eV.", "At a charge of −1, with one unpaired electron and 47% of the atoms' spin on one C, it has 1 N at 1.29 Å, where O had 1 N at 1.26 Å. At a charge of 0, it has 1 N at 1.29 Å, where O had 1 N at 1.26 Å, and lies 0.3 Å off the site. At a charge of +1, with one unpaired electron and 62% of the atoms' spin on one C, two O and one Ag, it has 1 N at 1.33 Å and 2 Ag at 2.08 Å, where O had 1 N at 1.26 Å, and lies 0.3 Å off the site.", "At a charge of +1, HSE06 leaves a force of 1.6 eV/Å, net of any in the perfect cell, on an atom, so that state might gain up to some tenths of an eV by relaxing.", "At a charge of −2 at least one starting structure didn't settle, or rearranged the whole cell, and is left out.", "HSE06 often makes so wide a gap too narrow, by a few tenths of an eV or, in the widest, by over 2 eV, so levels may lie further from one edge or both than is given, and one just inside the true gap may be missed.", "Another form of this crystal is 4 meV per atom lower, so this one may be unstable to a distortion that this supercell can't hold."], "on_the_method": {"known_error": "Only two deep acceptors' levels were checked, which were 0.06 and 0.13 eV deeper than measured."}}, "run_times": {"this_property": ["Our DFT code, r²SCAN single point (10 atoms, 108 k-points): 4 s on 4 vCPUs (AMD EPYC).", "Our DFT code, HSE06 single point with band energies (10 atoms, 108 k-points, bands at 1 k-point): 16 s on 16 vCPUs (AMD EPYC).", "Our DFT code, r²SCAN single point with band energies (10 atoms, 196 k-points, bands at 4 k-points): 11 s on 4 vCPUs (Intel Xeon).", "Our DFT code, r²SCAN DFPT Γ-point phonons, permittivity and Born charges with their ground state (10 atoms, 128 k-points, further k-points of its own for the field's response): 27 s on 4 vCPUs (AMD EPYC 9R45).", "pydefect, finite-size charge corrections, 17 runs: 1 to 3 s each on 4 vCPUs, summing to 37 s.", "Its runs, timed or not, include those on the perfect crystal, and the semilocal search for the defect's structures."]}}